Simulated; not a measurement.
{"formula": "C13H16Cl2N4O4S", "space_group": "P-1", "property": "electric field gradients and quadrupole couplings", "method": {"name": "r²SCAN+rVV10", "program": "dft", "known_error": "In our tests on 74 crystals, 83 quadrupole couplings of various elements lay typically 10% from the measured ones, and within 25% four times in five, though small ones can be far off."}, "notes": ["The gradients are for atoms at rest. Vzz is the tensor's principal value of largest size. A coupling is the size of eQVzz/h, for the isotope's tabulated quadrupole moment Q (Stone, IAEA, INDC(NDS)-0833, 2021). A site's number counts its element's sites in the structure's order.", "Our tests had no ²H, and no ¹⁴N in a molecule. Where water or a CH₃, NH₃ or NH₄ group turns, a measured coupling is an average, and can be far smaller.", "The remaining notes are on the crystal's structure and ground state.", "In a crystal of molecules, the gap in r²SCAN+rVV10 was typically 35 to 45% narrower than by G₀W₀ in our tests."], "caution": "Some of these results are doubtful; see the notes after them.", "values": {"sites": {"C1": {"Vzz_1e21_V_per_m2": 3.44, "asymmetry": 0.12}, "C2": {"Vzz_1e21_V_per_m2": 1.64, "asymmetry": 0.28}, "C3": {"Vzz_1e21_V_per_m2": -3.38, "asymmetry": 0.52}, "C4": {"Vzz_1e21_V_per_m2": 2.11, "asymmetry": 0.08}, "C5": {"Vzz_1e21_V_per_m2": 5.23, "asymmetry": 0.05}, "C6": {"Vzz_1e21_V_per_m2": 3.51, "asymmetry": 0.05}, "C7": {"Vzz_1e21_V_per_m2": 1.84, "asymmetry": 0.4}, "C8": {"Vzz_1e21_V_per_m2": -2.61, "asymmetry": 0.76}, "C9": {"Vzz_1e21_V_per_m2": 2.02, "asymmetry": 0.33}, "C10": {"Vzz_1e21_V_per_m2": 2.13, "asymmetry": 0.32}, "C11": {"Vzz_1e21_V_per_m2": -3.46, "asymmetry": 0.66}, "C12": {"Vzz_1e21_V_per_m2": -2.77, "asymmetry": 0.14}, "C13": {"Vzz_1e21_V_per_m2": 3.35, "asymmetry": 0.9}, "H1": {"Vzz_1e21_V_per_m2": 2.69, "asymmetry": 0.07, "isotope": "2H", "quadrupole_coupling_size_MHz": 0.186, "highest_NQR_line_MHz": 0.143}, "H2": {"Vzz_1e21_V_per_m2": 2.79, "asymmetry": 0.09, "isotope": "2H", "quadrupole_coupling_size_MHz": 0.193, "highest_NQR_line_MHz": 0.149}, "H3": {"Vzz_1e21_V_per_m2": 2.69, "asymmetry": 0.06, "isotope": "2H", "quadrupole_coupling_size_MHz": 0.186, "highest_NQR_line_MHz": 0.142}, "H4": {"Vzz_1e21_V_per_m2": 2.78, "asymmetry": 0.06, "isotope": "2H", "quadrupole_coupling_size_MHz": 0.192, "highest_NQR_line_MHz": 0.147}, "H5": {"Vzz_1e21_V_per_m2": 3.23, "asymmetry": 0.22, "isotope": "2H", "quadrupole_coupling_size_MHz": 0.223, "highest_NQR_line_MHz": 0.18}, "H6": {"Vzz_1e21_V_per_m2": 2.93, "asymmetry": 0.07, "isotope": "2H", "quadrupole_coupling_size_MHz": 0.202, "highest_NQR_line_MHz": 0.156}, "H7": {"Vzz_1e21_V_per_m2": 2.81, "asymmetry": 0.04, "isotope": "2H", "quadrupole_coupling_size_MHz": 0.194, "highest_NQR_line_MHz": 0.148}, "H8": {"Vzz_1e21_V_per_m2": 2.72, "asymmetry": 0.08, "isotope": "2H", "quadrupole_coupling_size_MHz": 0.188, "highest_NQR_line_MHz": 0.145}, "H9": {"Vzz_1e21_V_per_m2": 2.8, "asymmetry": 0.1, "isotope": "2H", "quadrupole_coupling_size_MHz": 0.194, "highest_NQR_line_MHz": 0.15}, "H10": {"Vzz_1e21_V_per_m2": 2.82, "asymmetry": 0.08, "isotope": "2H", "quadrupole_coupling_size_MHz": 0.195, "highest_NQR_line_MHz": 0.15}, "H11": {"Vzz_1e21_V_per_m2": 2.78, "asymmetry": 0.07, "isotope": "2H", "quadrupole_coupling_size_MHz": 0.192, "highest_NQR_line_MHz": 0.148}, "H12": {"Vzz_1e21_V_per_m2": 2.76, "asymmetry": 0.04, "isotope": "2H", "quadrupole_coupling_size_MHz": 0.191, "highest_NQR_line_MHz": 0.145}, "H13": {"Vzz_1e21_V_per_m2": 2.84, "asymmetry": 0.08, "isotope": "2H", "quadrupole_coupling_size_MHz": 0.197, "highest_NQR_line_MHz": 0.151}, "H14": {"Vzz_1e21_V_per_m2": 2.75, "asymmetry": 0.08, "isotope": "2H", "quadrupole_coupling_size_MHz": 0.19, "highest_NQR_line_MHz": 0.147}, "H15": {"Vzz_1e21_V_per_m2": 2.77, "asymmetry": 0.07, "isotope": "2H", "quadrupole_coupling_size_MHz": 0.191, "highest_NQR_line_MHz": 0.147}, "H16": {"Vzz_1e21_V_per_m2": 2.77, "asymmetry": 0.08, "isotope": "2H", "quadrupole_coupling_size_MHz": 0.191, "highest_NQR_line_MHz": 0.147}, "O1": {"Vzz_1e21_V_per_m2": 12.3, "asymmetry": 0.2, "isotope": "17O", "quadrupole_coupling_size_MHz": 7.59, "highest_NQR_line_MHz": 2.26}, "O2": {"Vzz_1e21_V_per_m2": 12.1, "asymmetry": 0.33, "isotope": "17O", "quadrupole_coupling_size_MHz": 7.49, "highest_NQR_line_MHz": 2.2}, "O3": {"Vzz_1e21_V_per_m2": -14.8, "asymmetry": 0.08, "isotope": "17O", "quadrupole_coupling_size_MHz": 9.18, "highest_NQR_line_MHz": 2.75}, "O4": {"Vzz_1e21_V_per_m2": 15.6, "asymmetry": 0.43, "isotope": "17O", "quadrupole_coupling_size_MHz": 9.67, "highest_NQR_line_MHz": 2.81}, "N1": {"Vzz_1e21_V_per_m2": -9.78, "asymmetry": 0.04, "isotope": "14N", "quadrupole_coupling_size_MHz": 4.83, "highest_NQR_line_MHz": 3.68}, "N2": {"Vzz_1e21_V_per_m2": -9.63, "asymmetry": 0.28, "isotope": "14N", "quadrupole_coupling_size_MHz": 4.76, "highest_NQR_line_MHz": 3.9}, "N3": {"Vzz_1e21_V_per_m2": 7.81, "asymmetry": 0.1, "isotope": "14N", "quadrupole_coupling_size_MHz": 3.86, "highest_NQR_line_MHz": 2.99}, "N4": {"Vzz_1e21_V_per_m2": -12.3, "asymmetry": 0.03, "isotope": "14N", "quadrupole_coupling_size_MHz": 6.06, "highest_NQR_line_MHz": 4.59}, "S": {"Vzz_1e21_V_per_m2": 5.48, "asymmetry": 0.28, "isotope": "33S", "quadrupole_coupling_size_MHz": 9.19, "highest_NQR_line_MHz": 4.65}, "Cl1": {"Vzz_1e21_V_per_m2": 35.9, "asymmetry": 0.13, "Vzz_axis": "towards a neighbouring C", "isotope": "35Cl", "quadrupole_coupling_size_MHz": 70.9, "highest_NQR_line_MHz": 35.6}, "Cl2": {"Vzz_1e21_V_per_m2": 35.7, "asymmetry": 0.13, "Vzz_axis": "towards a neighbouring C", "isotope": "35Cl", "quadrupole_coupling_size_MHz": 70.6, "highest_NQR_line_MHz": 35.4}}}, "structure": {"cell": {"a": 6.377, "b": 9.701, "c": 13.395, "alpha": 79.4, "beta": 89.18, "gamma": 80.62}, "sites": [["C", "2i", 0.0364, 0.2245, 0.4168], ["C", "2i", 0.2291, 0.0449, 0.1004], ["C", "2i", 0.2644, 0.3938, 0.7881], ["C", "2i", 0.2708, 0.2481, 0.8128], ["C", "2i", 0.3562, 0.6739, 0.0271], ["C", "2i", 0.3871, 0.223, 0.5015], ["C", "2i", 0.3746, 0.1513, 0.3398], ["C", "2i", 0.3771, 0.0948, 0.1697], ["C", "2i", 0.4206, 0.4533, 0.7298], ["C", "2i", 0.4031, 0.7866, 0.2805], ["C", "2i", 0.4151, 0.6398, 0.3031], ["C", "2i", 0.4367, 0.1579, 0.778], ["C", "2i", 0.4433, 0.2335, 0.1085], ["H", "2i", 0.0333, 0.7088, 0.6534], ["H", "2i", 0.0159, 0.7229, 0.5202], ["H", "2i", 0.0218, 0.8771, 0.5716], ["H", "2i", 0.1024, 0.1327, 0.0718], ["H", "2i", 0.1069, 0.1575, 0.2528], ["H", "2i", 0.1486, 0.2037, 0.8587], ["H", "2i", 0.1555, 0.9586, 0.1424], ["H", "2i", 0.2449, 0.643, 0.9777], ["H", "2i", 0.2763, 0.2719, 0.5521], ["H", "2i", 0.2755, 0.7116, 0.0913], ["H", "2i", 0.273, 0.8546, 0.3088], ["H", "2i", 0.3184, 0.0097, 0.0373], ["H", "2i", 0.4175, 0.5671, 0.7135], ["H", "2i", 0.4671, 0.1207, 0.5425], ["H", "2i", 0.4808, 0.5844, 0.0533], ["H", "2i", 0.5059, 0.2908, 0.477], ["O", "2i", 0.1165, 0.0653, 0.68], ["O", "2i", 0.1779, 0.8355, 0.7953], ["O", "2i", 0.3883, 0.3491, 0.1302], ["O", "2i", 0.4443, 0.7929, 0.9717], ["N", "2i", 0.2673, 0.2046, 0.4144], ["N", "2i", 0.2666, 0.1256, 0.2605], ["N", "2i", 0.4147, 0.88, 0.649], ["N", "2i", 0.4285, 1.0094, 0.8034], ["S", "2i", 0.2672, 0.9465, 0.7293], ["Cl", "2i", 0.0575, 0.5024, 0.8343], ["Cl", "2i", 0.2181, 0.5701, 0.3774]], "relaxed_in": "r²SCAN+rVV10", "starting_structure": "a measured one from the Crystallography Open Database"}, "ground_state": {"method": "r²SCAN+rVV10", "program": "dft", "energy_above_hull_meV_per_atom": 304, "magnetic_order": "none"}, "notes_on_the_results": {"notes": ["By Löwdin's projections, Cl1's p orbital along the axis of Vzz holds 1.25 electrons, and the two across it 1.93 each on average; Cl2's p orbital along the axis of Vzz holds 1.27 electrons, and the two across it 1.94 each on average. These counts move charge from anions to cations, so they compare only between sites with like neighbours, and to about 0.03 electron. In our tests such counts followed large changes of a gradient, but not always those of about 10%.", "Where the asymmetry is near 1, Vzz's sign and axis say little.", "The remaining notes are on the crystal's structure and ground state.", "Its volume ends 6% smaller than in the measured structure from which it began. The calculation leaves out thermal and zero-point expansion."]}, "run_times": {"this_property": ["r²SCAN+rVV10 single point with electric field gradients (80 atoms, 64 k-points): 55 s on 16 vCPUs (Intel Xeon).", "r²SCAN+rVV10 single point (80 atoms, 64 k-points): 99 s on 16 vCPUs (Intel Xeon).", "Together these used 41 vCPU-minutes."]}}